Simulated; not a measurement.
{"title": "Selective deposition: H₂ [hydrogen] on what Ru(chd)(CO)₃ [tricarbonyl(1,3-cyclohexadiene)ruthenium] leaves on amorphous Ta₂O₅ with 4.7 OH per nm²", "notation": "A star marks what is bound to the surface. ·H marks a molecule or ligand that has taken up a hydrogen. chd is 1,3-cyclohexadiene and CO is carbonyl. Where an atom is called the face's, it may be the fragment's.", "series": [{"series": "Selective deposition: H₂ [hydrogen] on what Ru(chd)(CO)₃ [tricarbonyl(1,3-cyclohexadiene)ruthenium] leaves on each surface", "what_changes": "the surface"}, {"series": "Selective deposition: H₂ [hydrogen] on what each precursor leaves on amorphous Ta₂O₅ with 4.7 OH per nm²", "what_changes": "the precursor"}, {"series": "Selective deposition: each co-reactant on what Ru(chd)(CO)₃ [tricarbonyl(1,3-cyclohexadiene)ruthenium] leaves on amorphous Ta₂O₅ with 4.7 OH per nm²", "what_changes": "the co-reactant"}], "method": {"slab": "The slab was cut from a glass that the learned potential PET-MAD-S 1.6 quenched from the melt, and that r²SCAN+rVV10 relaxed to zero stress. Its lower part is held, and carries three split water molecules. That potential placed the water, and annealed the slab, and r²SCAN+rVV10 then chose among several forms. It carries the product of the fastest first reaction that was found, Ru(chd)(CO)₃ → Ru(chd)(CO)₂* + CO. For this record DFT relaxed all but the 49 held atoms of the slab's 121 (RuTa₂₄C₈H₂₀O₆₈), in a periodic cell of 11.13 by 11.42 Å at 92° (1.27 nm²) that is 30 Å high.", "dft": "Plane-wave PAW DFT, with a cutoff of 540 eV (around which the plane waves fade out), the Γ point alone, Gaussian smearing of 0.01 eV and a dipole correction. Each gas is one molecule in a box, at the same cutoff. Structures were converged on r²SCAN+rVV10's own forces, to 0.03 eV/Å unless a doubt says otherwise, by our optimiser, in which a learned potential only chooses the next point. Each energy is then a single point with a search for lower electronic states, magnetic ones included. The values in HSE06-D3(BJ), optB88-vdW, rev-vdW-DF2 and ωB97M-V are such single points on r²SCAN+rVV10's structures, and not those methods' own minima or saddles.", "search_for_poses": "The bound state is the lowest unreacted one that the searches for reactions met, so only places near the reacting sites were tried.", "search_for_reactions": "The sorts of reaction were chosen by rule, from the molecule's groups and the face's sites. Each was searched with the potential PET-MAD (PET-MAD-S 1.6, learned from r²SCAN without spin), with D3(BJ) added, from many docked starts at a few sites of each kind, by climbing from half-made bonds and by driving them. A second search with a learned potential proposed further paths. DFT followed the likeliest paths of the likeliest sorts, going by their tops and by how firmly their products are held. A product is its own path's, and a lower one may lie at another site. A saddle has a negative curvature in DFT, and was followed down on both sides. No barrier was searched for between the gas, the bound state and a path's own start. A lower path, or another reaction altogether, may exist.", "warnings": "The optimiser's points go through the program's interface for dynamics, which can warn of a trajectory's energy whenever the search jumps to an unrelated structure. A real change of electronic state at a given structure shows against its single point, and is then listed as a doubt.", "states": "All of these are r²SCAN+rVV10's, unless a key names another method. An atom's number is its place in the cell, and a bonded neighbour is any atom within about 1.3 times the sum of the covalent radii, which at a saddle can be a mere contact. Energies count from the surface before the step, with any arriving gas far away. An imaginary wavenumber is from DFT's curvature along a direction that the optimiser's model gave, so its size is a lower limit. A slab's gap and edges are those of the whole thin slab at its k-points, surface states and underside included, so they aren't the material's own. Where a molecule has no bound empty level, its LUMO is a state of its box. The dipole is the whole cell's, and is positive where its positive end is on top. Lists of vibrations hold the other atoms still, and so can give a smaller imaginary one. Positions are those of the molecule and the atoms that hold it, with the vacuum along +z."}, "known_errors": ["This method's transition states missed our check against measurements: r²SCAN+rVV10 put 18 of 19, mostly of small molecules on silicon and metals, lower against the gas than experiments do, and was off by 0.38 eV on average (76% of their mean size, or 3.7 decades in a rate at 250 °C), and rev-vdW-DF2 by 0.30 eV (59%). A second check judged r²SCAN+rVV10's mean errors by pass marks that we fixed beforehand. Its measurements are mostly of small molecules, and its desorptions mostly of weakly bound ones, near 200 K. The 55 free-energy barriers to desorption from metals were 22% off, mostly too high, which passes, but is no better than guessing one value for all (rev-vdW-DF2 was 30% off, mostly too low, and misses). Without Au and Ag r²SCAN+rVV10's error is 32%, which would miss. The 31 on bare oxides and graphite were 18% off, which passes (rev-vdW-DF2 was 29% off, and misses). The 20 prefactors of desorption were 1.5 decades off, mostly too high, which only just passes, but is no better than guessing one value for all. The 16 free-energy barriers to a first reaction on metals were 26% off, mostly too low, which misses (rev-vdW-DF2 was 26% off, mostly too low, and misses). The 14 free-energy barriers to a layer's decomposition on metals were 51% off, mostly too high, which misses, and is no better than guessing one value for all (rev-vdW-DF2 was 50% off, and misses). The worst was four times too high, in a perfect layer that left its fragments no free site, and 3 more layers gave no value. The 10 chances that a precursor reacts at a collision were 4.2 decades off, too high in 8, which misses, and is no better than guessing one value for all (rev-vdW-DF2 was 4.0 decades off, too high in 8, and misses). About half of those references are our estimates from the dose that saturates a face, whereas the calculation is for its best site. The 12 chances that H₂ or CH₄ reacts at a collision with a metal were 1.6 decades off, too high in 12, which passes (rev-vdW-DF2 was 1.0 decades off, too high in 10, and passes). The 43 full layers' densities were 27% off, which misses. On metals the outcome was right for 42 of 43 molecules that react on heating, and 18 of 27 that leave whole, which misses. Another 5 of its slowest cases hadn't ended. No rate was checked for a precursor of Mo, Ru or Hf, on a native oxide, or for any precursor on a layer.", "In r²SCAN+rVV10, 39 bound states moved by 0.02 eV on average (1% of the binding), and by 0.2 eV at most. The tops of 34 fastest reactions moved by 0.11 eV (11% of the barrier): four were lower by 0.1 to 0.5 eV, and three were higher, the worst by 0.8 and 1.2 eV. Once a slower reaction's top fell by 0.5 eV, which made it the fastest. Both searches share their potentials and their rules for sites, so they can miss the same path.", "Outside the rates, energies are electronic ones, extrapolated to no smearing, with no zero-point, thermal or entropy terms and no spin–orbit coupling. They hold for this slab and coverage, and the slab's size wasn't varied for this case.", "The face is one ideal slab, without steps, defects or impurities other than any that its description names, and it carries one such molecule in each cell.", "These are calculated steps on ideal slabs, and no forecast of whether or where a film grows, even where the methods agree. A rule that we built on such steps called 22 of 50 published cases of selective deposition rightly (44%), where always saying “no selectivity” gets 25.", "The Ta₂O₅ slab isn't in its lowest form. The values here count from the slab as it was prepared, unless they say otherwise."], "doubts": ["This is one patch of 1.3 nm² of one glass, whose sites differ from each other and from other patches'.", "The fragment is taken as given. By r²SCAN+rVV10 at 250 °C and 10 Pa it forms at 10^-6.8 s⁻¹ for each site. That first reaction has doubts of its own."], "binding": {"value": {"quantity": "adsorption energy, which is negative where it binds. With its sign turned it's the barrier to desorption, if none lies in the way of adsorption", "eV": {"r²SCAN+rVV10": -0.1, "HSE06-D3(BJ)": -0.12, "optB88-vdW": -0.11, "rev-vdW-DF2": -0.08, "ωB97M-V": -0.11}, "agreement": "The slab's 5 methods with dispersion agree on the sign, and span 0.04 eV, about a value near zero."}, "held_by": "no bond or hydrogen bond, going by distances", "shortest_distances_Å": {"its H to the face's Ta": 3.42}, "states": {"the surface alone": {"bonded_neighbours_Å": {"Ta57": "O64 1.80, O49 1.87, O66 1.92, O44 2.00, O63 2.04", "O64": "Ta57 1.80, Ta83 2.10"}, "bader_charges_e": {"Ta57": 2.94, "O64": -1.17}, "gap_eV": {"r²SCAN+rVV10": 1.68, "HSE06-D3(BJ)": 2.46}, "band_edges_from_the_vacuum_eV": {"r²SCAN+rVV10": {"highest_filled": -5.34, "lowest_empty": -3.65}, "HSE06-D3(BJ)": {"highest_filled": -5.81, "lowest_empty": -3.34}}, "dipole_e_Å": -0.18}, "the free molecule": {"bonded_neighbours_Å": {"H122": "H123 0.74", "H123": "H122 0.74"}, "bader_charges_e": {"H122": 0.0, "H123": 0.0}, "homo_lumo_gap_eV": {"r²SCAN+rVV10": 10.91, "HSE06-D3(BJ)": 11.49}}, "the bound molecule": {"bonded_neighbours_Å": {"Ta57": "O64 1.80, O49 1.87, O66 1.92, O44 2.00, O63 2.04", "O64": "Ta57 1.80, Ta83 2.09", "H122": "H123 0.74", "H123": "H122 0.74"}, "bader_charges_e": {"Ta57": 2.94, "O64": -1.16, "H122": 0.0, "H123": 0.0, "sum over the atoms from the gas": 0.0}, "gap_eV": {"r²SCAN+rVV10": 1.66, "HSE06-D3(BJ)": 2.44}, "dipole_e_Å": -0.17}}, "vibrations": {"method": "r²SCAN+rVV10, harmonic, with imaginary wavenumbers written as negative", "moving_atoms": "H2", "zero_point_energy_less_the_reactants_eV": 0.05, "wavenumbers_per_cm": [4381, 249, 211, 194, 133, 78]}, "positions_Å": "O44 7.72 6.83 13.00; O49 5.38 5.51 12.88; Ta57 6.49 5.97 14.32; O63 8.33 5.67 15.16; O64 5.61 7.25 15.23; O66 6.24 4.33 15.29; Ta83 3.98 8.55 15.14; H122 6.10 5.94 18.22; H123 5.87 6.37 17.66"}, "reactions": [{"sort": "displacement of the whole fragment from the face", "equation": "Ru(chd)(CO)₂* + H₂ → Ru(chd)(CO)₂(H₂), which leaves the face", "reacting_bonds": {"where_the_path's_search_began": "at the grafted Ru", "bonds_to_form": ["Ru103–H123"], "bonds_to_break": ["Ru103–O97"], "pairs_that_the_search_drew_together": ["Ru103–H122"], "bonds_free_to_break_or_stay": ["H122–H123"]}, "outcome": "One saddle was found on the path.", "doubts": ["Some of these results are doubtful; see the notes after them."], "values": [{"quantity": "barrier, from the bound molecule to the highest saddle", "eV": {"r²SCAN+rVV10": 0.6, "HSE06-D3(BJ)": 0.59, "optB88-vdW": 0.54, "rev-vdW-DF2": 0.55, "ωB97M-V": 0.62}, "agreement": "The slab's 5 methods with dispersion span 0.08 eV, or 13% of r²SCAN+rVV10's value."}, {"quantity": "energy of the highest saddle, from the reactants apart", "eV": {"r²SCAN+rVV10": 0.5, "HSE06-D3(BJ)": 0.47, "optB88-vdW": 0.43, "rev-vdW-DF2": 0.47, "ωB97M-V": 0.51}, "agreement": "The slab's 5 methods with dispersion agree on the sign, and span 0.08 eV, or 16% of r²SCAN+rVV10's value."}, {"quantity": "reaction energy with all the products on the surface, from the reactants apart"}, {"quantity": "reaction energy with the by-product in the gas, from the reactants apart", "eV": {"r²SCAN+rVV10": 0.8, "HSE06-D3(BJ)": 0.87, "optB88-vdW": 0.96, "rev-vdW-DF2": 0.66, "ωB97M-V": 0.7}, "agreement": "The slab's 5 methods with dispersion agree on the sign, and span 0.30 eV, or 37% of r²SCAN+rVV10's value."}, {"quantity": "desorption energy of the by-product, which includes the surface's relaxation afterwards, with no barrier searched for"}], "states": [{"state": "the path's start", "is": "a minimum", "energy_eV": -0.1, "lengths_Å": {"Ru103–H123": 4.56, "Ru103–O97": 2.24, "Ru103–H122": 4.64, "H122–H123": 0.74}, "bonded_neighbours_Å": {"O97": "H98 0.96, Ta76 2.02, Ru103 2.24", "Ru103": "C120 1.86, C118 1.88, C106 2.13, C107 2.18, C108 2.21, C109 2.24, O97 2.24", "H122": "H123 0.74", "H123": "H122 0.74"}, "bader_charges_e": {"O97": -1.22, "Ru103": 0.88, "H122": 0.0, "H123": 0.0, "sum over the atoms from the gas": 0.0}, "gap_eV": {"r²SCAN+rVV10": 1.66, "HSE06-D3(BJ)": 2.44}, "dipole_e_Å": -0.17}, {"state": "the saddle", "is": "a saddle", "energy_eV": 0.5, "lengths_Å": {"Ru103–H123": 2.9, "Ru103–O97": 3.02, "Ru103–H122": 2.39, "H122–H123": 0.75}, "angles_deg": {"O97–Ru103–H123": 54, "H122–H123–Ru103": 41}, "imaginary_wavenumber_per_cm": 134, "bonded_neighbours_Å": {"O97": "H98 0.96, Ta76 1.97", "Ru103": "C120 1.85, C118 1.88, C106 2.12, C107 2.18, C108 2.21, C109 2.28", "H122": "H123 0.75", "H123": "H122 0.75"}, "bader_charges_e": {"O97": -1.22, "Ru103": 0.79, "H122": -0.01, "H123": -0.01}, "gap_eV": {"r²SCAN+rVV10": 1.84, "HSE06-D3(BJ)": 2.61}, "dipole_e_Å": -0.17}, {"state": "the path's end", "is": "a minimum", "energy_eV": -0.18, "lengths_Å": {"Ru103–H123": 1.77, "Ru103–O97": 4.29, "Ru103–H122": 1.78, "H122–H123": 0.86}, "bonded_neighbours_Å": {"O97": "H98 0.96, Ta76 1.96", "Ru103": "H123 1.77, H122 1.78, C120 1.87, C118 1.91, C107 2.17, C106 2.18, C108 2.19, C109 2.25", "H122": "H123 0.86, Ru103 1.78", "H123": "H122 0.86, Ru103 1.77"}, "bader_charges_e": {"O97": -1.21, "Ru103": 0.77, "H122": -0.01, "H123": -0.02}, "gap_eV": {"r²SCAN+rVV10": 2.45, "HSE06-D3(BJ)": 3.19}, "dipole_e_Å": 0.01}, {"state": "the surface after the step", "is": "a minimum", "bonded_neighbours_Å": {"O97": "H98 0.96, Ta76 1.95"}, "bader_charges_e": {"O97": -1.22}, "gap_eV": {"r²SCAN+rVV10": 3.76, "HSE06-D3(BJ)": 4.86}, "band_edges_from_the_vacuum_eV": {"r²SCAN+rVV10": {"highest_filled": -6.82, "lowest_empty": -3.06}, "HSE06-D3(BJ)": {"highest_filled": -7.59, "lowest_empty": -2.73}}, "dipole_e_Å": 0.25}, {"state": "the leaving gas", "is": "a molecule of RuC₈H₁₀O₂", "lengths_Å": {"Ru103–H123": 1.77, "Ru103–H122": 1.78, "H122–H123": 0.86}, "bonded_neighbours_Å": {"Ru103": "H123 1.77, H122 1.78, C120 1.89, C118 1.90, C106 2.16, C107 2.18, C108 2.20, C109 2.24", "H122": "H123 0.86, Ru103 1.78", "H123": "H122 0.86, Ru103 1.77"}, "bader_charges_e": {"Ru103": 0.76, "H122": -0.01, "H123": -0.02}, "homo_lumo_gap_eV": {"r²SCAN+rVV10": 4.23, "HSE06-D3(BJ)": 5.08}}], "vibrations_at_its_top": {"method": "r²SCAN+rVV10, harmonic, with imaginary wavenumbers written as negative", "moving_atoms": "C8H12O3Ru", "zero_point_energy_less_the_reactants_eV": 0.04, "wavenumbers_per_cm": [4169, 3804, 3488, 3204, 3148, 3130, 3121, 3073, 3049, 3002, 2980, 2028, 1926, 1502, 1478, 1468, 1439, 1414, 1353, 1336, 1270, 1264, 1205, 1157, 1123, 1087, 1038, 1034, 1017, 1002, 921, 892, 851, 847, 831, 809, 671, 654, 633, 609, 585, 577, 547, 543, 536, 510, 488, 482, 451, 432, 424, 395, 340, 312, 294, 245, 236, 224, 176, 151, 143, 141, 95, 91, 79, 71, 53, 49, 44, 27, 19, -185]}, "positions_Å": {"the saddle": "Ta76 1.72 5.83 14.03; O97 2.53 5.11 15.69; H98 3.43 4.77 15.72; Ru103 1.73 3.71 18.25; C104 2.26 0.79 19.01; C105 0.74 1.00 19.05; C106 0.31 2.14 18.16; C107 0.89 2.28 16.84; C108 2.30 2.10 16.84; C109 2.93 1.77 18.06; H110 2.50 -0.22 18.68; H111 2.69 0.90 20.00; H112 0.22 0.09 18.72; H113 0.40 1.19 20.07; H114 -0.73 2.43 18.26; H115 0.35 2.58 15.96; H116 2.88 2.43 15.98; H117 4.01 1.79 18.08; C118 2.12 3.84 20.08; O119 2.22 3.74 21.22; C120 0.44 5.04 18.22; O121 -0.43 5.82 18.22; H122 3.89 4.74 18.32; H123 4.20 5.16 17.79", "the surface after the step": "Ta76 1.74 5.84 14.04; O97 2.52 5.13 15.68; H98 3.12 4.38 15.76"}, "notes_on_the_results": {"doubts": ["At the saddle none of the step's own bonds is clearly forming or breaking: each is either well beyond a bond's length or little changed by the unstable mode, in which H123 moves most. So it's either a very loose saddle or that of another motion on the way, such as a group's turning. Values that rest on it are this path's, and a better path may lie lower."]}}, {"sort": "transfer of its hydrogen to the fragment's chd", "equation": "Ru(chd)(CO)₂* + H₂ → RuH(CO)₂(chd·H)*, and then RuC₈H₁₀O₂ leaves to the gas", "outcome": "All the structures that it had calculated, on any proposed path, were then linked to their near neighbours. The top that is given is the highest structure on the lowest such chain from the whole molecule to a product of this sort, perhaps at another site. That product lies at about -0.5 eV in r²SCAN+rVV10, but the products that are given are the first search's. Any doubts or notes on a saddle or a path are the first search's. The by-product was then taken away and the rest relaxed by DFT, with no saddle for its leaving searched for.", "doubts": ["Its top is the highest structure on the lowest way through all that DFT's search calculated, and may be no true saddle.", "Some of these results are doubtful; see the notes after them."], "values": [{"quantity": "barrier, from the bound molecule to the approximate top", "eV": {"r²SCAN+rVV10": 0.6, "HSE06-D3(BJ)": 0.59, "optB88-vdW": 0.54, "rev-vdW-DF2": 0.55, "ωB97M-V": 0.62}, "agreement": "The slab's 5 methods with dispersion span 0.08 eV, or 13% of r²SCAN+rVV10's value."}, {"quantity": "energy of the approximate top, from the reactants apart", "eV": {"r²SCAN+rVV10": 0.5, "HSE06-D3(BJ)": 0.47, "optB88-vdW": 0.43, "rev-vdW-DF2": 0.47, "ωB97M-V": 0.51}, "agreement": "The slab's 5 methods with dispersion agree on the sign, and span 0.08 eV, or 16% of r²SCAN+rVV10's value."}, {"quantity": "reaction energy with all the products on the surface, from the reactants apart"}, {"quantity": "reaction energy with the by-product in the gas, from the reactants apart", "eV": {"r²SCAN+rVV10": 0.68, "HSE06-D3(BJ)": 0.76, "optB88-vdW": 0.9, "rev-vdW-DF2": 0.61, "ωB97M-V": 0.6}, "agreement": "The slab's 5 methods with dispersion agree on the sign, and span 0.30 eV, or 44% of r²SCAN+rVV10's value."}, {"quantity": "desorption energy of the by-product, which includes the surface's relaxation afterwards, with no barrier searched for"}], "notes": ["Where two minima follow each other on the path, the saddle between them wasn't located. They can differ in conformation or in bonding."], "states": [{"state": "the approximate top", "lengths_Å": {"H123–C109": 3.63, "Ru103–H122": 2.39, "H122–H123": 0.75, "Ru103–C109": 2.28}, "bonded_neighbours_Å": {"Ru103": "C120 1.85, C118 1.88, C106 2.12, C107 2.18, C108 2.21, C109 2.28", "C109": "H117 1.09, C108 1.41, C104 1.51, Ru103 2.28", "H122": "H123 0.75", "H123": "H122 0.75"}, "bader_charges_e": {"Ru103": 0.79, "C109": -0.14, "H122": -0.01, "H123": -0.01}, "gap_eV": {"r²SCAN+rVV10": 1.84, "HSE06-D3(BJ)": 2.61}, "dipole_e_Å": -0.17}, {"state": "the path's end", "is": "a minimum", "lengths_Å": {"H123–C109": 1.17, "Ru103–H122": 1.66, "H122–H123": 2.36, "Ru103–C109": 2.4}, "bonded_neighbours_Å": {"Ru103": "H122 1.66, H123 1.93, C120 1.83, C118 1.89, C108 2.13, C107 2.20, C106 2.29, C109 2.40", "C109": "H117 1.09, H123 1.17, C108 1.50, C104 1.53, Ru103 2.40", "H122": "Ru103 1.66", "H123": "C109 1.17, Ru103 1.93"}, "bader_charges_e": {"Ru103": 0.83, "C109": -0.03, "H122": -0.3, "H123": -0.02, "sum over the atoms from the gas": -0.32}, "gap_eV": {"r²SCAN+rVV10": 3.19, "HSE06-D3(BJ)": 3.96}, "dipole_e_Å": 0.39, "other_bonds_since_the_reactants": "Ru103–H123 formed, and O97–Ru103 parted"}, {"state": "the product without its by-product", "gap_eV": {"r²SCAN+rVV10": 3.77, "HSE06-D3(BJ)": 4.87}, "dipole_e_Å": 0.27}], "notes_on_the_results": {"doubts": ["A stretch of that way, between two like minima, has no located saddle, and a higher one may lie there.", "Its by-product was taken away and the rest relaxed. A short scan of any bond that held it met nothing harder than the reaction itself, but no saddle was searched for, so the rate is an upper limit.", "The path's start lies 0.48 eV above the reactants apart. No path up to it was converged, so a higher saddle may lie there.", "At saddle 1 none of the step's own bonds is clearly forming or breaking: each is either well beyond a bond's length or little changed by the unstable mode, in which H123 moves most. So it's either a very loose saddle or that of another motion on the way, such as a group's turning. Values that rest on it are this path's, and a better path may lie lower."]}}, {"sort": "displacement of the fragment's CO", "equation": "Ru(chd)(CO)₂* + H₂ → Ru(chd)(CO)(H₂)* + CO", "reacting_bonds": {"where_the_path's_search_began": "at the grafted Ru", "bonds_to_form": ["Ru103–H123"], "bonds_to_break": ["Ru103–C118"], "pairs_that_the_search_drew_together": ["Ru103–H122"], "bonds_free_to_break_or_stay": ["H122–H123"]}, "outcome": "One saddle was found on the path.", "values": [{"quantity": "barrier, from the bound molecule to the highest saddle", "eV": {"r²SCAN+rVV10": 1.77, "HSE06-D3(BJ)": 1.67, "optB88-vdW": 1.67, "rev-vdW-DF2": 1.73, "ωB97M-V": 1.48}, "agreement": "The slab's 5 methods with dispersion span 0.29 eV, or 16% of r²SCAN+rVV10's value."}, {"quantity": "energy of the highest saddle, from the reactants apart", "eV": {"r²SCAN+rVV10": 1.67, "HSE06-D3(BJ)": 1.55, "optB88-vdW": 1.56, "rev-vdW-DF2": 1.65, "ωB97M-V": 1.37}, "agreement": "The slab's 5 methods with dispersion agree on the sign, and span 0.30 eV, or 18% of r²SCAN+rVV10's value."}, {"quantity": "reaction energy with all the products on the surface, from the reactants apart"}, {"quantity": "reaction energy with the by-product in the gas, from the reactants apart", "eV": {"r²SCAN+rVV10": 1.49, "HSE06-D3(BJ)": 1.35, "optB88-vdW": 1.52, "rev-vdW-DF2": 1.5, "ωB97M-V": 1.1}, "agreement": "The slab's 5 methods with dispersion agree on the sign, and span 0.42 eV, or 28% of r²SCAN+rVV10's value."}, {"quantity": "desorption energy of the by-product, which includes the surface's relaxation afterwards, with no barrier searched for"}], "states": [{"state": "the saddle", "is": "a saddle", "energy_eV": 1.67, "lengths_Å": {"Ru103–H123": 2.23, "Ru103–C118": 3.54, "Ru103–H122": 2.78, "H122–H123": 0.76}, "angles_deg": {"C118–Ru103–H123": 52, "H122–H123–Ru103": 130}, "imaginary_wavenumber_per_cm": 103, "bonded_neighbours_Å": {"Ru103": "C120 1.82, C107 2.10, C106 2.14, C108 2.14, C109 2.25, O97 2.15", "C118": "O119 1.13", "H122": "H123 0.76", "H123": "H122 0.76"}, "bader_charges_e": {"Ru103": 0.76, "C118": 1.18, "H122": 0.01, "H123": -0.02}, "gap_eV": {"r²SCAN+rVV10": 1.25, "HSE06-D3(BJ)": 2.18}, "dipole_e_Å": 0.09}, {"state": "the path's end", "is": "a minimum", "energy_eV": 1.14, "lengths_Å": {"Ru103–H123": 1.71, "Ru103–C118": 5.53, "Ru103–H122": 1.79, "H122–H123": 0.87}, "bonded_neighbours_Å": {"Ru103": "H123 1.71, H122 1.79, C120 1.83, C106 2.14, C107 2.15, C108 2.18, C109 2.24, O97 2.29", "C118": "O119 1.13", "H122": "H123 0.87, Ru103 1.79", "H123": "H122 0.87, Ru103 1.71"}, "bader_charges_e": {"Ru103": 0.79, "C118": 1.21, "H122": -0.06, "H123": 0.02}, "gap_eV": {"r²SCAN+rVV10": 1.56, "HSE06-D3(BJ)": 2.38}, "dipole_e_Å": 0.05}, {"state": "the surface after the step", "is": "a minimum", "lengths_Å": {"Ru103–H123": 1.7, "Ru103–H122": 1.79, "H122–H123": 0.88}, "bonded_neighbours_Å": {"Ru103": "H123 1.70, H122 1.79, C120 1.83, C106 2.14, C107 2.15, C108 2.18, C109 2.23, O97 2.28", "H122": "H123 0.88, Ru103 1.79", "H123": "H122 0.88, Ru103 1.70"}, "bader_charges_e": {"Ru103": 0.79, "H122": -0.07, "H123": 0.02}, "gap_eV": {"r²SCAN+rVV10": 1.55, "HSE06-D3(BJ)": 2.35}, "band_edges_from_the_vacuum_eV": {"r²SCAN+rVV10": {"highest_filled": -4.83, "lowest_empty": -3.28}, "HSE06-D3(BJ)": {"highest_filled": -5.33, "lowest_empty": -2.98}}, "dipole_e_Å": 0.08}]}], "rates": {"about": "Rates are by transition-state theory, from each named method's energies on r²SCAN+rVV10's structures, with a value for each temperature. The spread is the range of the methods' logarithms. rev-vdW-DF2 and optB88-vdW are close kin, so their agreement shows little. Gases are ideal, with their translation, rigid rotation, symmetry number and spin. Calculated vibrations are r²SCAN+rVV10's harmonic ones, of the whole molecule and of the surface's light atoms that it engages. A small imaginary one counts as real, and any under 50 cm⁻¹ is raised to that. Every site is taken to cover 0.2 nm², to match the calculated one, to ignore its neighbours and to trap each molecule that strikes it while it's empty. Desorption follows from that by detailed balance. “At once” marks a constant over kT/h, about 10¹³ s⁻¹, where this theory fails and no spread is given. A reaction's rate is how fast an unreacted site is converted for good, if that were its only reaction. A product can fall back until its by-product leaves, or until a further step uses it up, which is assumed to take a second. Only the time that a site spends unreacted is counted, so a rate can exceed that step's. The rate includes the wait for a molecule, so it can't exceed the collisions, and methods that all reach that limit may still differ on the barrier. Tunnelling, other conformers and a weakly bound molecule's free gliding are left out, so the spread isn't the whole error. These are single steps on an ideal face, and not rates of growth.", "celsius": [150, 250, 350, 450], "gas_pressure_Pa": 10, "log10_collisions_with_a_site_per_second": [5.3, 5.2, 5.2, 5.1], "the_whole_molecule": {"vibrations": "calculated", "entropy_of_adsorption_J_per_mol_K_at_250_C_and_1_bar": -71, "desorption": {"log10_prefactor_per_second_at_250_C": 12.7, "arrhenius_activation_energy_eV_at_250_C": {"r²SCAN+rVV10": 0.01, "optB88-vdW": 0.02, "HSE06-D3(BJ)": 0.03, "ωB97M-V": 0.02}, "log10_rate_constant_per_second": {"r²SCAN+rVV10": [12.6, 12.6, 12.6, 12.6], "rev-vdW-DF2": [12.8, 12.8, 12.7, 12.7], "optB88-vdW": [12.4, 12.5, 12.5, 12.5], "HSE06-D3(BJ)": [12.3, 12.4, 12.5, 12.5], "ωB97M-V": [12.5, 12.5, 12.5, 12.5], "spread": [0.5, 0.4, 0.2, 0.2]}}, "log10_share_of_sites_taken_if_it_did_not_react": {"r²SCAN+rVV10": [-7.3, -7.4, -7.5, -7.5], "rev-vdW-DF2": [-7.5, -7.5, -7.6, -7.6], "optB88-vdW": [-7.2, -7.3, -7.3, -7.4], "HSE06-D3(BJ)": [-7.1, -7.2, -7.3, -7.3], "ωB97M-V": [-7.2, -7.3, -7.4, -7.4], "spread": [0.4, 0.3, 0.3, 0.3]}}, "reactions": [{"equation": "Ru(chd)(CO)₂* + H₂ → Ru(chd)(CO)₂(H₂), which leaves the face", "vibrations": "calculated", "over_its_transition_state_from_the_bound_molecule": {"log10_prefactor_per_second_at_250_C": 12.2, "arrhenius_activation_energy_eV_at_250_C": {"r²SCAN+rVV10": 0.59, "rev-vdW-DF2": 0.54, "optB88-vdW": 0.54, "HSE06-D3(BJ)": 0.58, "ωB97M-V": 0.61}, "log10_rate_constant_per_second": {"r²SCAN+rVV10": [5.2, 6.6, 7.5, 8.1], "rev-vdW-DF2": [5.8, 7.0, 7.8, 8.4], "optB88-vdW": [5.9, 7.1, 7.9, 8.5], "HSE06-D3(BJ)": [5.3, 6.6, 7.5, 8.2], "ωB97M-V": [5.0, 6.4, 7.3, 8.0], "spread": [0.9, 0.7, 0.6, 0.5]}}, "log10_reverse_rate_constant_per_second": {"r²SCAN+rVV10": [6.5, 8.0, 9.0, 9.8], "rev-vdW-DF2": [7.1, 8.5, 9.5, 10.2], "optB88-vdW": [7.9, 9.1, 10.0, 10.6], "HSE06-D3(BJ)": [5.4, 7.1, 8.3, 9.2], "ωB97M-V": [5.0, 6.8, 8.0, 8.9], "spread": [2.9, 2.3, 2.0, 1.7]}, "desorption_of_its_by_product": {"log10_prefactor_per_second_at_250_C": 17.9, "arrhenius_activation_energy_eV_at_250_C": {"r²SCAN+rVV10": 0.87, "rev-vdW-DF2": 0.71, "optB88-vdW": 0.98, "HSE06-D3(BJ)": 1.06, "ωB97M-V": 0.89}, "log10_rate_constant_per_second": {"r²SCAN+rVV10": [7.5, 9.5, 10.8, 11.8], "rev-vdW-DF2": [9.4, 11.0, 12.1, 12.9], "optB88-vdW": [6.1, 8.4, 9.9, 10.9], "HSE06-D3(BJ)": [5.2, 7.6, 9.2, 10.4], "ωB97M-V": [7.3, 9.3, 10.7, 11.6], "spread": [4.2, 3.4, 2.9, 2.5]}}, "log10_chance_that_a_colliding_molecule_reacts_before_it_leaves": {"r²SCAN+rVV10": [-7.4, -6.1, -5.2, -4.5], "rev-vdW-DF2": [-7.0, -5.8, -4.9, -4.3], "optB88-vdW": [-8.3, -6.2, -5.0, -4.2], "HSE06-D3(BJ)": [-7.4, -5.9, -5.0, -4.3], "ωB97M-V": [-7.5, -6.1, -5.2, -4.5], "spread": [1.3, 0.4, 0.3, 0.3]}, "log10_rate_per_site_per_second_if_it_were_the_only_reaction": {"r²SCAN+rVV10": [-2.2, -0.9, 0.0, 0.7], "rev-vdW-DF2": [-1.7, -0.6, 0.3, 0.9], "optB88-vdW": [-3.1, -1.0, 0.2, 1.0], "HSE06-D3(BJ)": [-2.2, -0.7, 0.2, 0.9], "ωB97M-V": [-2.2, -0.9, 0.0, 0.6], "spread": [1.4, 0.4, 0.3, 0.4]}}, {"equation": "Ru(chd)(CO)₂* + H₂ → RuH(CO)₂(chd·H)*, and then RuC₈H₁₀O₂ leaves to the gas", "note": "An approximate top stands in for its transition state, so its rate is rough.", "vibrations": "calculated", "over_its_transition_state_from_the_bound_molecule": {"log10_prefactor_per_second_at_250_C": 12.2, "log10_rate_constant_per_second": {"r²SCAN+rVV10": [5.2, 6.6, 7.5, 8.1], "rev-vdW-DF2": [5.8, 7.0, 7.8, 8.4], "optB88-vdW": [5.9, 7.1, 7.9, 8.5], "HSE06-D3(BJ)": [5.3, 6.6, 7.5, 8.2], "ωB97M-V": [5.0, 6.4, 7.3, 8.0], "spread": [0.9, 0.7, 0.6, 0.5]}}, "log10_rate_per_site_per_second_if_it_were_the_only_reaction": {"r²SCAN+rVV10": [-2.2, -0.9, 0.0, 0.6], "rev-vdW-DF2": [-1.8, -0.6, 0.3, 0.9], "optB88-vdW": [-3.8, -1.7, -0.4, 0.6], "HSE06-D3(BJ)": [-2.3, -0.8, 0.2, 0.8], "ωB97M-V": [-2.2, -0.9, 0.0, 0.6], "spread": [2.0, 1.1, 0.7, 0.3]}}, {"equation": "Ru(chd)(CO)₂* + H₂ → Ru(chd)(CO)(H₂)* + CO", "vibrations": "calculated", "over_its_transition_state_from_the_bound_molecule": {"log10_prefactor_per_second_at_250_C": 13.3, "log10_rate_constant_per_second": {"r²SCAN+rVV10": [-7.6, -3.6, -0.9, 1.1], "rev-vdW-DF2": [-7.1, -3.2, -0.6, 1.3], "optB88-vdW": [-6.4, -2.6, -0.1, 1.8], "HSE06-D3(BJ)": [-6.4, -2.6, -0.1, 1.8], "ωB97M-V": [-4.1, -0.8, 1.5, 3.1], "spread": [3.5, 2.8, 2.4, 2.0]}}, "log10_rate_per_site_per_second_if_it_were_the_only_reaction": {"r²SCAN+rVV10": [-14.9, -11.0, -8.3, -6.4], "rev-vdW-DF2": [-14.6, -10.8, -8.2, -6.2], "optB88-vdW": [-13.5, -9.9, -7.4, -5.6], "HSE06-D3(BJ)": [-13.4, -9.8, -7.3, -5.5], "ωB97M-V": [-11.3, -8.1, -5.9, -4.3], "spread": [3.6, 2.9, 2.4, 2.1]}}]}, "run_times": ["r²SCAN+rVV10 relaxation, with the learned potential PET-MAD choosing the steps, 16 runs (102 to 123 atoms): 99 to 642 s each on 16 vCPUs (AMD EPYC, Intel Xeon).", "r²SCAN+rVV10 single point, with a search for lower electronic states, 30 runs (102 to 123 atoms): 84 to 866 s each on 16 vCPUs (AMD EPYC, Intel Xeon).", "r²SCAN+rVV10 relaxation of a molecule in the DFT code, with the learned potential PET-MAD choosing the steps, 4 runs (2 to 21 atoms): 13 to 124 s each on 8 vCPUs (AMD EPYC, Intel Xeon).", "r²SCAN+rVV10 single point of a molecule in the DFT code, with a search for lower electronic states, 4 runs (2 to 21 atoms): 18 to 153 s each on 8 vCPUs (AMD EPYC, Intel Xeon).", "search for the step's paths with the learned potential PET-MAD and D3(BJ), 3 runs (123 atoms): 3,769 to 5,126 s each on 16 vCPUs (AMD EPYC).", "first guesses at the step's saddles with the learned potential PET-MAD and D3(BJ), 3 runs (123 atoms): 437 to 931 s each on 16 vCPUs (AMD EPYC).", "searches for saddles and their ends with a learned potential, and not DFT, 9 runs (123 atoms): 26 to 474 s each on one shared H100.", "turning groups about their bonds, with no energies, 3 runs: 2 s each on 4 vCPUs (Intel Xeon).", "checks of the proposed structures with the learned potential PET-MAD and D3(BJ), 3 runs (123 atoms): 194 to 571 s each on 8 vCPUs (AMD EPYC, Intel Xeon).", "r²SCAN+rVV10 search for saddles and their ends in the DFT code, with the learned potential PET-MAD choosing the steps, 3 runs (123 atoms): 1,390 to 11,203 s each on 32 vCPUs (AMD EPYC, Intel Xeon).", "r²SCAN+rVV10 search for saddles and their ends in the DFT code, with the learned potential PET-MAD choosing the steps, 2 runs (123 atoms): 2,572 to 6,679 s each on 16 vCPUs (Intel Xeon).", "anneals by molecular dynamics, and relaxations with a learned potential, and not DFT, 3 runs (102 to 123 atoms): 53 to 65 s each on one shared H100.", "rev-vdW-DF2 single point of a molecule in the DFT code, with a search for lower electronic states, 4 runs (2 to 21 atoms): 10 to 70 s each on 8 vCPUs (AMD EPYC, Intel Xeon).", "optB88-vdW single point of a molecule in the DFT code, with a search for lower electronic states, 4 runs (2 to 21 atoms): 10 to 70 s each on 8 vCPUs (AMD EPYC, Intel Xeon).", "HSE06-D3(BJ) single point of a molecule in the DFT code, with a search for lower electronic states, 2 runs (2 atoms): 9 to 13 s each on 8 vCPUs (AMD EPYC).", "ωB97M-V single point of a molecule in the DFT code, with a search for lower electronic states, 2 runs (2 atoms): 25 to 29 s each on 8 vCPUs (AMD EPYC).", "rev-vdW-DF2 single point, with a search for lower electronic states, 3 runs (102 to 123 atoms): 65 to 105 s each on 16 vCPUs (AMD EPYC, Intel Xeon).", "optB88-vdW single point, with a search for lower electronic states, 3 runs (102 to 123 atoms): 114 to 177 s each on 16 vCPUs (Intel Xeon).", "HSE06-D3(BJ) single point, with a search for lower electronic states, 3 runs (102 to 123 atoms): 749 to 1,506 s each on 16 vCPUs (Intel Xeon).", "ωB97M-V single point, with a search for lower electronic states, 3 runs (102 to 123 atoms): 1,692 to 2,977 s each on 16 vCPUs (AMD EPYC, Intel Xeon).", "rev-vdW-DF2 single points on 6 structures in the DFT code, with a search for lower electronic states (123 atoms): 456 s on 16 vCPUs (AMD EPYC).", "optB88-vdW single points on 6 structures in the DFT code, with a search for lower electronic states (123 atoms): 737 s on 16 vCPUs (Intel Xeon).", "HSE06-D3(BJ) single points on 6 structures in the DFT code, with a search for lower electronic states (123 atoms): 2,693 s on 16 vCPUs (AMD EPYC).", "ωB97M-V single points on 6 structures in the DFT code, with a search for lower electronic states (123 atoms): 10,985 s on 16 vCPUs (AMD EPYC).", "rev-vdW-DF2 single points on 4 structures in the DFT code, with a search for lower electronic states, 2 runs (123 atoms): 247 to 494 s each on 16 vCPUs (AMD EPYC, Intel Xeon).", "optB88-vdW single points on 4 structures in the DFT code, with a search for lower electronic states, 2 runs (123 atoms): 178 to 715 s each on 16 vCPUs (AMD EPYC, Intel Xeon).", "HSE06-D3(BJ) single points on 4 structures in the DFT code, with a search for lower electronic states, 2 runs (123 atoms): 1,751 to 5,957 s each on 16 vCPUs (AMD EPYC, Intel Xeon).", "a run of the DFT code that needed more memory (123 atoms): 14,585 s on 16 vCPUs (Intel Xeon).", "ωB97M-V single points on 4 structures in the DFT code, with a search for lower electronic states (123 atoms): 4,496 s on 32 vCPUs (AMD EPYC).", "HSE06-D3(BJ) single point of a molecule in the DFT code, with a search for lower electronic states, 2 runs (21 atoms): 108 to 184 s each on 16 vCPUs (Intel Xeon).", "ωB97M-V single point of a molecule in the DFT code, with a search for lower electronic states, 2 runs (21 atoms): 103 to 249 s each on 16 vCPUs (AMD EPYC, Intel Xeon).", "ωB97M-V single points on 4 structures in the DFT code, with a search for lower electronic states (123 atoms): 18,050 s on 16 vCPUs (Intel Xeon).", "r²SCAN+rVV10 force constants by finite differences in the DFT code, 22 runs (102 to 123 atoms): 159 to 4,018 s each on 16 vCPUs (AMD EPYC, Intel Xeon).", "r²SCAN+rVV10 force constants by finite differences in the DFT code, 4 runs (2 to 21 atoms): 25 to 2,427 s each on 8 vCPUs (AMD EPYC, Intel Xeon)."]}